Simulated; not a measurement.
{"formula": "Sr2NiAuAs2", "space_group": "P-6m2", "property": "optical response and colour of a metal", "method": {"name": "r²SCAN", "program": "dft", "known_error": "In our tests on 21 metals, its reflectance near 633 nm missed the measured one by 4 percentage points in the median, but by 19 to 28 in copper, TiN and AuAl₂, and in an earlier test by 38 in VN."}, "notes": ["The spectrum is that of independent particles, without local fields or spin–orbit coupling. The free electrons' damping isn't calculated, but taken as 0.1 eV. The transitions between bands are smeared by 0.1 eV, and their lifetimes, which would smooth peaks and dips, are left out.", "A reflectance is a flat surface's at normal incidence, and the colour is that of its mirror reflection in daylight. They and ε are means over polarisations. The film is free-standing and has that mean ε, and the sunlight is AM1.5G. The sphere is far smaller than the wavelength, and a value for a range is a mean over photon energy. The dip is the lowest clear local minimum from 390 to 750 nm, and its place is only rough.", "The lowest plasmon is taken as the first energy at which ε₁ rises through zero with an ε₂ under 2, or under 5 if that zero is sharp. The strongest peak of energy loss can lie far higher. Over 8 eV ε₁ often grazes zero, so the plasmon can be many eV wide, and another zero could have counted. Its energy hasn't been tested against measurement."], "values": {"unscreened_plasma_energy_of_free_electrons_eV": 3.29, "least_unscreened_plasma_energy_over_polarisations_eV": 0.48, "polarisation_of_plasmon_and_onset": "across c", "lowest_plasmon_eV": 13.07, "interband_onset_eV": null, "reflectance_percent": {"450 nm": 33, "550 nm": 37, "633 nm": 31, "650 nm": 31}, "permittivity_at_633_nm": {"ε1": 6.6, "ε2": 6.7}, "dip_in_reflectance": {"wavelength_nm": 650, "reflectance_percent": 30}, "interband_ε2": {"0.5 eV": 7.8, "0.75 eV": 12, "1 eV": 9.8, "1.25 eV": 11, "1.5 eV": 10, "2 eV": 7.3, "3 eV": 7.0, "5 eV": 5.3}, "colour_CIELAB": {"L*": 67, "a*": -5, "b*": 3, "C*": 6}, "sunlight_absorbed_by_an_opaque_piece_percent": 59, "daylight_through_a_10_nm_film_percent": 41, "width_of_hyperbolic_range_eV": 0.2, "absorption_of_a_small_sphere_in_water_um2_per_um3": {"400 to 700 nm": 17, "700 to 1350 nm": 8.6}, "mean_interband_ε2_from_800_to_2500_nm": 12}, "structure": {"cell": {"a": 4.282, "c": 8.834}, "sites": [["Sr", "2g", 0, 0, 0.2377], ["Ni", "1c", "1/3", "2/3", 0], ["Au", "1f", "2/3", "1/3", 0.5], ["As", "1d", "1/3", "2/3", 0.5], ["As", "1e", "2/3", "1/3", 0]], "relaxed_in": "r²SCAN", "starting_structure": "a calculated one from the Open Quantum Materials Database"}, "ground_state": {"method": "r²SCAN", "program": "dft", "energy_above_hull_meV_per_atom": 49, "magnetic_order": "none"}, "notes_on_the_results": {"notes": ["The free electrons' plasma energy is 3.29 eV (4.0 across c and 0.5 along c). The plasmon is given for light polarised across c, where the crystal conducts best. That polarisation's ε₁ first rises through zero at 1.35 eV, but with an ε₂ of 12 that is too damped to count as a plasmon. The lowest zero that is sharp, or has little loss, is the plasmon at 13.07 eV.", "Up to 8 eV, the mean ε₂ of the transitions between bands has local peaks of 23 at 0.6 eV, 13 at 1.2 eV, 10 at 2.3 eV and 7.5 at 5.8 eV. For light polarised across c, the ε₂ of the transitions between bands is already over 1 at 0.3 eV, the lowest energy that is looked at, so no onset is given. A clear window, in which it stays under 1 just above the plasmon, is looked for only where the plasmon lies under 5 eV.", "At 633 nm, depending on the polarisation, it reflects 30% across c and 33% along c, a contrast of 2 points by the unrounded values.", "Between 0.5 and 5 eV, a small sphere of it in water absorbs with its most prominent peak at 1.69 eV, where its cross-section for each volume is 14 μm² per μm³ and ε is −0.71 + 8.3i for the polarisation that absorbs most. By 5 eV that cross-section has risen further, to 45. The sphere's plasmon needs ε₁ near −3.5 and a small ε₂.", "From 0.3 eV, the lowest energy that is looked at, to 0.50 eV the crystal is hyperbolic: ε₁ is negative for one polarisation and positive for another, and in both larger in size than ε₂. The loss matters least at 0.36 eV, where ε is −88 + 34i across c and 9.0 + 0.66i along c. Its upper end is set by the negative ε₁, and just beyond it ε is −22 + 25i across c."]}, "run_times": {"this_property": ["r²SCAN single point with independent-particle optics (6 atoms, 500 k-points, 99 bands, k·p interpolation between the k-points): 64 s on 4 vCPUs (AMD EPYC)."]}}